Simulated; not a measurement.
{"formula": "SrCaNiZn", "space_group": "R3m", "property": "electric field gradients and quadrupole couplings", "method": {"name": "r²SCAN+rVV10", "program": "our DFT code", "known_error": "In our tests on 74 crystals, 83 quadrupole couplings of various elements lay typically 10% from the measured ones, and within 25% four times in five, though small ones can be far off."}, "notes": ["The gradients are for atoms at rest. Vzz is the tensor's principal value of largest size. A coupling is the size of eQVzz/h, for the isotope's tabulated quadrupole moment Q (Stone, IAEA, INDC(NDS)-0833, 2021).", "The gradient at Ni is less sure than the known error says. In our repeats of gradients over 0.3 × 10²¹ V/m² that passed our other checks, our DFT code's and VASP's sizes differed by over a quarter at 17 of 48 sites of Ni and 12 of 44 of Ir, against 4% of all others."], "caution": "Some of these results are doubtful; see the notes after them.", "structure": {"cell": {"a": 4.174, "c": 22.598}, "sites": [["Sr", "3a", 0, 0, 0], ["Ca", "3a", 0, 0, 0.1741], ["Ni", "3a", 0, 0, 0.4256], ["Zn", "3a", 0, 0, 0.7595]], "relaxed_in": "r²SCAN+rVV10", "starting_structure": "a calculated one from the Alexandria database"}, "values": {"sites": {"Sr": {"Vzz_1e21_V_per_m2": -2.09, "asymmetry": 0.0, "isotope": "87Sr", "quadrupole_coupling_size_MHz": 15.4, "highest_NQR_line_MHz": 2.57}, "Ca": {"Vzz_1e21_V_per_m2": -0.01}, "Ni": {"Vzz_1e21_V_per_m2": 2.19, "asymmetry": 0.0, "isotope": "61Ni", "quadrupole_coupling_size_MHz": 8.6, "highest_NQR_line_MHz": 4.3}, "Zn": {"Vzz_1e21_V_per_m2": 6.43, "asymmetry": 0.0, "Vzz_axis": "along c", "isotope": "67Zn", "quadrupole_coupling_size_MHz": 19.0, "highest_NQR_line_MHz": 5.69}}}, "ground_state": {"method": "r²SCAN+rVV10", "program": "our DFT code", "energy_above_hull_meV_per_atom": 32, "magnetic_order": "none"}, "notes_on_the_results": {"notes": ["At Sr, Ca and Ni, a coarser mesh of k-points may change the gradient by up to a quarter, or by 0.04 × 10²¹ V/m² where it is small.", "At Ca the asymmetry comes out as 0.00, and 43Ca's coupling and highest NQR line as 0.0076 and 0.0016 MHz. Only Vzz is given as a value, and it shows only that the gradient is near zero, since in a metal so small a one may be mostly the k-mesh's noise."]}, "run_times": {"this_property": ["Our DFT code, r²SCAN+rVV10 single point with electric field gradients, 2 runs (4 atoms): 19 s (4,000 k-points) and 34 s (10,584 k-points) on 16 vCPUs (AMD EPYC)."]}}